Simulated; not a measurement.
{"formula": "SrWO4", "space_group": "I4_1/a", "property": "point defect", "of": {"defect": "interstitial H"}, "method": {"name": "r²SCAN supercell at one k-point, searched from several starting structures in PBEsol, corrected for its size, and set against HSE06's band edges", "program": "VASP 6.6.1, with our DFT code for the band edges and the permittivity, and pydefect 0.10.1 for the correction", "known_error": "Hydrogen's levels were 0.07 eV from measured ones on average in eight semiconductors, though in wide gaps it came out deep where a shallow state is also seen; formation energies were 0.5 eV off for Schottky and Frenkel pairs, nearly all in halides, and a like calculation of neutral oxygen vacancies was 0.8 eV off."}, "notes": ["Charges from +1 to −1 were calculated, in a supercell of 60 atoms whose images lie 10.5 Å apart. There, at one k-point, VASP relaxed ten defect structures with PBEsol, and then, with r²SCAN, the best at each charge that the defect held. A relaxation stops, often at its first step in the second functional, once it is predicted to gain under 4 meV more in the first or 8 meV in the second, and that gain is counted. One that runs out of steps may have up to 50 meV left. The size correction (after Kumagai and Oba) uses a static permittivity of 7.6 to 9.2 by axis.", "The remaining notes are on the crystal's structure and ground state.", "In a wide-gap oxide of Ti, V, Nb, Ta, Mo or W, the gap in r²SCAN is typically 0 to 15% below the measured edge of absorption, by our tests."], "caution": "Some of these results are doubtful; see the notes after them.", "structure": {"origin_choice": 2, "cell": {"a": 5.431, "c": 11.936}, "sites": [["Sr", "4a", 0, 0.25, 0.125], ["W", "4b", 0, 0.25, 0.625], ["O", "16f", 0.1411, 0.015, 0.7076]], "relaxed_in": "r²SCAN", "starting_structure": "a calculated one from the Materials Project"}, "values": {"host_band_gap_eV": 6.05, "stable_charges": [1, -1], "transition_levels": [{"charges": "+1/-1", "above_valence_band_eV": 4.2, "below_conduction_band_eV": 1.84}], "formation_energy_with_fermi_level_at_valence_band_top_eV": {"+1": -1.84, "0": 2.47, "-1": 6.57}, "formation_energy_with_fermi_level_in_mid_gap_eV": 1.18, "growth_for_these_energies": {"favours_the_defect": "most", "chemical_potentials_from_elements_at_0_K_eV": {"H": -0.71}, "in_equilibrium_with": ["H₂ gas at 1000 K and 1 bar"]}, "capture_of_a_carrier": {"charge_before": -1, "captures": "hole", "zero_phonon_line_eV": 4.1, "relaxation_energy_eV": 2.25, "mean_phonon_energy_meV": null, "huang_rhys_factor": null, "classical_barrier_to_nonradiative_capture_eV": null, "emission_peak_if_radiative_eV": 1.85, "emission_width_at_300_K_eV": 0.89}}, "ground_state": {"method": "r²SCAN", "program": "our DFT code", "energy_above_hull_meV_per_atom": 0, "magnetic_order": "none"}, "notes_on_the_results": {"notes": ["Aligned by the mean electrostatic potential, HSE06's valence-band top lies 0.72 eV below r²SCAN's, and its conduction-band bottom 0.44 eV above r²SCAN's, whose gap is 4.89 eV with the supercell's settings. These values leave out spin–orbit coupling, which narrows the ground state's gap by 0.05 eV. Unless it is said below, a deep level stays put while those edges move, so its depth changes by that edge's shift.", "The level (+1/−1) takes more than one electron at once (negative U), and there the charge 0 lies 0.10 eV higher.", "At a charge of +1, it has 1 O at 1.03 Å. At a charge of −1, it has 1 W at 1.74 Å.", "At a charge of −1 the defect can capture a hole from the valence-band top, which frees 4.10 eV. The atoms then rearrange, by 8.4 amu^½ Å in mass-weighted distance, and give 2.25 eV to phonons, so the emission peaks at 1.85 eV. Of that relaxation, 0.37 eV is the correction for the cell's size, mostly for the ions' polarisation beyond it. The motion and its forces are only those within the cell. An atom moves by 1.5 Å or more, so that distance is too long if a like site lies nearer. By the forces that set off that motion, the phonons' mean energy is 43 meV, and so the Huang–Rhys factor is 53. That makes the band 0.73 eV wide at half its height in the cold, and 0.89 eV at 300 K. The two states' parabolas cross 0.38 eV up, which is the classical barrier to capture without light. Any error in HSE06's gap passes into these energies. This capture is at the level (0/−1), 4.10 eV above the valence-band top and 1.95 eV below the conduction-band bottom. That isn't among the levels above, since the state at a charge of 0 misses being stable by 0.10 eV where it comes nearest. In that state, with one unpaired electron and 83% of the atoms' spin on one W, it has 1 O at 0.99 Å. One pair of parabolas doesn't describe so long a move, so the phonons' energy, the Huang–Rhys factor and the barrier can't be trusted. The hole is taken from its band's edge, though by this method it first traps itself in this crystal, by 0.54 eV, which would lower the zero-phonon line by as much. In our tests in GaN, this method's emission peaks were 0.15 to 0.9 eV too low.", "H₂ is taken as no richer than at 1000 K and 1 bar, and all else is at 0 K. Steam and hydrogen's other gaseous compounds are counted only as solids at 0 K, so in a crystal that hydrogen reduces easily the true formation energy is higher. With the Fermi level less than 1.84 eV above the valence-band top its energy is below zero, so it would form until it had pushed the Fermi level back.", "Only a few of its possible places were calculated, so a lower one may have been missed. Only the nearest neighbours are listed, so longer bonds may be left out. In such a compound of W, HSE06's gap may be too wide as well as too narrow, and the levels' depths err with it. The edges' error also passes into the formation energies of charged states, and of those with a shallow or localised carrier."]}, "run_times": {"this_property": ["Our DFT code, r²SCAN single point (12 atoms, 75 k-points): 4 s on 4 vCPUs (AMD EPYC).", "Our DFT code, HSE06 single point with band energies (12 atoms, 32 k-points, bands at 1 k-point): 25 s on 16 vCPUs (AMD EPYC).", "Our DFT code, r²SCAN single point with band energies (12 atoms, 128 k-points, bands at 4 k-points): 10 s on 4 vCPUs (Intel Xeon).", "Our DFT code, r²SCAN DFPT Γ-point phonons, permittivity and Born charges with their ground state (12 atoms, 75 k-points): 3.2 min on 16 vCPUs (AMD EPYC).", "pydefect, finite-size charge corrections, 11 runs: 2 to 4 s each on 4 vCPUs (AMD EPYC), summing to 25 s.", "Its runs, timed or not, include those on the perfect crystal, and any on an element, but not those behind its hull of competing phases."]}}